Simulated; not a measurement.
{"formula": "Sr3Al2As4", "space_group": "C2/c", "property": "band gap under pressure", "method": {"name": "r²SCAN+rVV10, from cells of slightly less and more volume with the shape and atoms relaxed, at 0 K", "program": "dft", "known_error": "In our tests of r²SCAN on nine mostly stiff crystals without moments, the gap's dE/d ln V was on average 1.0 eV from the measured one and its dE/dP 7 meV per GPa, though a soft crystal's error per GPa can be many times that."}, "notes": ["The remaining notes are on the crystal's structure and ground state.", "The gap in r²SCAN+rVV10 is typically 20 to 30% too narrow, by our tests."], "values": {"gap_slope_with_pressure_meV_per_GPa": -38.0, "gap_slope_with_log_volume_eV": 1.93, "least_direct_gap_slope_with_log_volume_eV": 1.93, "hydrostatic_bulk_modulus_GPa": 50.7}, "structure": {"cell": {"a": 13.5, "b": 10.442, "c": 6.806, "beta": 90.48}, "sites": [["Sr", "4e", 0, 0.0982, 0.25], ["Sr", "8f", 0.1221, 0.3704, 0.5381], ["Al", "8f", 0.205, 0.1234, 0.9189], ["As", "8f", 0.116, 0.3245, 0.0245], ["As", "8f", 0.159, 0.0822, 0.5741]], "relaxed_in": "r²SCAN+rVV10", "starting_structure": "a calculated one from the Materials Project"}, "ground_state": {"method": "r²SCAN+rVV10", "program": "dft", "energy_above_hull_meV_per_atom": 0, "band_gap_eV": 1.48, "magnetic_order": "none"}, "notes_on_the_results": {"notes": ["With 2% less and more volume (steps of 0.02 in ln V), and the shape and atoms relaxed, the pressure changes by +1.06 and −0.97 GPa, which is a bulk modulus of 50.7 GPa. Each 1% of volume changes a by 0.29%, b by 0.27% and c by 0.45%, and the angles too.", "The r²SCAN+rVV10 gap changes by −39 meV when squeezed and by +38 meV when stretched, so dE/d ln V is 1.93 eV and dE/dP is −38.0 meV per GPa.", "The gap stays direct, so the least direct gap has nearly the same slope."]}, "run_times": {"this_property": ["r²SCAN+rVV10 relaxation in a fixed cell, 7 runs (18 atoms, 90 k-points): from 21 s (3 steps) to 33 s (4 steps) on 16 vCPUs (AMD EPYC), summing to 3.0 min.", "r²SCAN+rVV10 single point with band energies, 3 runs (18 atoms, 24 k-points, bands at 29 k-points): 11 to 13 s each on 16 vCPUs, summing to 36 s.", "Together these used 58 vCPU-minutes."]}}